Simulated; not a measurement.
{"formula": "Ca3LaMg2", "space_group": "Pmc2_1", "property": "electric field gradients and quadrupole couplings", "method": {"name": "r²SCAN", "program": "dft", "known_error": "In our tests on 74 crystals, none a known magnet or with a U, 83 quadrupole couplings lay typically 10% from the measured ones, but small ones can be far off, and in four salts with nearly degenerate d orbitals Fe's Mössbauer splittings were mostly 1.6 to 3 times too large."}, "notes": ["The gradients are for atoms at rest. Vzz is the tensor's principal value of largest size. A coupling is the size of eQVzz/h, for the isotope's tabulated quadrupole moment Q (Stone, IAEA, INDC(NDS)-0833, 2021). A site's number counts its element's sites in the structure's order.", "The gradients are those of the magnetic state, whose order, uneven filling of the orbitals or slight distortion can give a site a gradient or an asymmetry that the structure's symmetry forbids. Where it makes a site's atoms differ, the largest is given. An NQR line leaves out the hyperfine field of that order, which would split it."], "caution": "Some of these results are doubtful; see the notes after them.", "structure": {"cell": {"a": 5.624, "b": 10.486, "c": 7.103}, "sites": [["Ca", "2a", 0, 0.0416, 0], ["Ca", "2a", 0, 0.3133, 0.3718], ["Ca", "2b", 0.5, 0.1836, 0.7235], ["La", "2b", 0.5, 0.465, 0.0956], ["Mg", "2a", 0, 0.3606, 0.8497], ["Mg", "2b", 0.5, 0.1452, 0.2417]], "relaxed_in": "r²SCAN", "starting_structure": "a calculated one from the Alexandria database"}, "values": {"sites": {"Ca1": {"Vzz_1e21_V_per_m2": 0.54, "asymmetry": 0.65, "isotope": "43Ca", "quadrupole_coupling_size_MHz": 0.536, "highest_NQR_line_MHz": 0.11}, "Ca2": {"Vzz_1e21_V_per_m2": 0.55, "asymmetry": 0.56, "isotope": "43Ca", "quadrupole_coupling_size_MHz": 0.544, "highest_NQR_line_MHz": 0.113}, "Ca3": {"Vzz_1e21_V_per_m2": -0.68, "asymmetry": 0.55, "isotope": "43Ca", "quadrupole_coupling_size_MHz": 0.668, "highest_NQR_line_MHz": 0.139}, "La": {"Vzz_1e21_V_per_m2": 9.31, "asymmetry": 0.19, "Vzz_axis": "towards a neighbouring La", "isotope": "139La", "quadrupole_coupling_size_MHz": 46.4, "highest_NQR_line_MHz": 9.9}, "Mg1": {"Vzz_1e21_V_per_m2": -0.54, "asymmetry": 0.91, "isotope": "25Mg", "quadrupole_coupling_size_MHz": 2.62, "highest_NQR_line_MHz": 0.703}, "Mg2": {"Vzz_1e21_V_per_m2": 0.51, "asymmetry": 0.46, "isotope": "25Mg", "quadrupole_coupling_size_MHz": 2.45, "highest_NQR_line_MHz": 0.709}}}, "ground_state": {"method": "r²SCAN", "program": "dft", "energy_above_hull_meV_per_atom": 54, "magnetic_order": "ferromagnetic", "kind_of_order_is_decided_in_this_method": false}, "notes_on_the_results": {"notes": ["At Ca1, Ca2, Ca3, Mg1 and Mg2, a coarser mesh of k-points may change the gradient by up to a quarter, or by 0.04 × 10²¹ V/m² where it is small.", "Where the asymmetry is near 1, Vzz's sign and axis say little.", "The remaining notes are on the crystal's structure and ground state.", "The magnetic order is undecided, since the lowest states are too close to rank with confidence. DFT often gives a metal weak moments that the real one lacks, so this one's may not be real."]}, "run_times": {"this_property": ["r²SCAN single point with electric field gradients, 2 runs (12 atoms, spin-polarised): 77 s (224 k-points) and 2.5 min (480 k-points) on 16 vCPUs (AMD EPYC)."]}}